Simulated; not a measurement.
{"formula": "Sr2Nb2O5N", "space_group": "P4/mmm", "property": "Bader charges", "method": {"name": "r²SCAN, with Bader's analysis of the density", "program": "our DFT code", "known_error": "In our tests on over 100 crystals, our DFT code's and VASP's mean charges of an element differed by 0.01 e in the median, and by about 0.3 e at most, in perchlorates, where our DFT code's match a calculation with all the electrons."}, "notes": ["A Bader charge is not an oxidation state: in a salt it's usually smaller, and in an alloy it also counts how the atoms share the space.", "Our own script averages the atoms' charges, and gives any maximum of the density on a bond between two like atoms of a non-metal or metalloid to those atoms.", "Electrons between the atoms, as in an electride, count as an atom's unless the density has a maximum there."], "structure": {"cell": {"a": 4.026, "c": 8.116}, "sites": [["Sr", "1a", 0, 0, 0], ["Sr", "1b", 0, 0, 0.5], ["Nb", "2h", 0.5, 0.5, 0.2559], ["O", "1c", 0.5, 0.5, 0], ["O", "4i", 0, 0.5, 0.2442], ["N", "1d", 0.5, 0.5, 0.5]], "relaxed_in": "r²SCAN", "starting_structure": "a calculated one from the Open Quantum Materials Database"}, "values": {"mean_charges_e": {"Sr": 1.62, "Nb": 2.6, "O": -1.36, "N": -1.65}, "mean_basin_volumes_Å3": {"Sr": 16.4, "Nb": 9.4, "O": 13.1, "N": 14.7}}, "ground_state": {"method": "r²SCAN", "program": "our DFT code", "energy_above_hull_meV_per_atom": 13, "magnetic_order": "none"}, "run_times": {"this_property": ["Our DFT code, r²SCAN single point with Bader charges (10 atoms, 648 k-points): 14 s on 4 vCPUs (AMD EPYC)."]}}